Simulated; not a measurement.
{"formula": "BaInGaF6", "space_group": "P3m1", "property": "point defect", "of": {"defect": "Ba on In's site"}, "method": {"name": "HSE06 supercell at one k-point, with the atoms held where r²SCAN left them after a search in PBEsol, and corrected for its size", "program": "VASP 6.6.1, with our DFT code for the band gap and the permittivities, and pydefect 0.10.1 for the correction"}, "notes": ["Charges from +1 to −1 were calculated, in a supercell of 54 atoms whose images lie 9.9 Å apart. There, at one mean-value k-point, away from Γ, VASP relaxed eleven defect structures with PBEsol, and then, with r²SCAN, the best at each charge that the defect held. A relaxation stops, often at its first step in the second functional, once it is predicted to gain under 4 meV more in the first or 8 meV in the second, and that gain is counted. One that runs out of steps may have up to 50 meV left. The size correction (after Kumagai and Oba) uses a static permittivity of 19 to 29 by axis.", "This Ba has its usual valence at a charge of +1, so at −1 the last electrons may be trapped on the host's atoms beside it. Only the nearest neighbours are listed, so longer bonds may be left out.", "The remaining notes are on the crystal's structure and ground state.", "The gap of a halide in r²SCAN is typically 25 to 35% too narrow, by our tests."], "caution": "Some of these results are doubtful; see the notes after them.", "structure": {"cell": {"a": 5.736, "c": 4.709}, "sites": [["Ba", "1a", 0, 0, 0], ["In", "1b", "1/3", "2/3", 0.4682], ["Ga", "1c", "2/3", "1/3", 0.6732], ["F", "3d", 0.5093, 0.4907, 0.9032], ["F", "3d", 0.8302, 0.1698, 0.4653]], "relaxed_in": "r²SCAN", "starting_structure": "a calculated one from the Alexandria database"}, "values": {"host_band_gap_eV": 4.81, "stable_charges": [1, -1], "transition_levels": [{"charges": "+1/-1", "above_valence_band_eV": 3.34, "below_conduction_band_eV": 1.47}]}, "ground_state": {"method": "r²SCAN", "program": "our DFT code", "energy_above_hull_meV_per_atom": 43, "magnetic_order": "none"}, "notes_on_the_results": {"notes": ["VASP then ran HSE06 on three of the defect's structures and on the perfect cell, with the atoms held. Those are the states that were stable in r²SCAN or might become so, and the hybrid hasn't tested any other charge. The valence-band top is the perfect cell's highest level, moved by r²SCAN's step from its k-point to the true top, and the gap of 4.8 eV is HSE06's by our DFT code.", "As the Fermi level rises through the gap, the defect's charge goes from +1 to −1. (+1/−1) lies 3.34 eV above the valence-band top and 1.47 eV below the conduction-band bottom. It takes more than one electron at once (negative U), and there the charge 0 lies 0.83 eV higher.", "Counting from the valence-band top, the study from r²SCAN's energies, in the same gap, has (+1/0) at 3.23 eV; (0/−1) at 3.37 eV. That study's energy at a charge of 0 isn't plain r²SCAN's, whose self-interaction tends to spread a carrier. The trapped electron's energy is taken from its orbital, as calculated in the same structure without that carrier.", "At a charge of +1, it has 12 F at 2.77 to 2.87 Å, where In had 12 F at 2.69 to 3.18 Å, and lies 0.3 Å off the site. At a charge of −1, it has 12 F at 2.60 to 2.95 Å, where In had 12 F at 2.69 to 3.18 Å, and lies 0.3 Å off the site, and one F atom has moved 0.9 Å towards the defect's site.", "With self-interaction taken out, the study in r²SCAN traps an electron 1.58 eV from the conduction-band bottom, at a charge of 0. Methods can differ by half an eV or more on such a carrier, even on one structure.", "HSE06 often makes so wide a gap too narrow, by a few tenths of an eV or, in the widest, by over 2 eV, so levels may lie further from one edge or both than is given, and one just inside the true gap may be missed."], "on_the_method": {"known_error": "This sort of defect wasn't checked systematically, but donors' levels deeper than 0.1 eV were 0.3 eV from measured ones on average, and anion vacancies' 0.5 eV."}}, "run_times": {"this_property": ["Our DFT code, r²SCAN single point (9 atoms, 80 k-points): 8 s on 4 vCPUs (Intel Xeon).", "Our DFT code, HSE06 single point (9 atoms, 48 k-points): 15 s on 16 vCPUs (Intel Xeon).", "Our DFT code, r²SCAN single point with band energies (9 atoms, 150 k-points, bands at 4 k-points): 9 s on 4 vCPUs (Intel Xeon).", "Our DFT code, r²SCAN DFPT Γ-point phonons, permittivity and Born charges with their ground state (9 atoms, 80 k-points, further k-points of its own for the field's response): 34 s on 16 vCPUs (Intel Xeon).", "pydefect, finite-size charge corrections, 16 runs: 2 to 3 s each on 4 vCPUs (AMD EPYC), summing to 35 s.", "Its runs, timed or not, include those on the perfect crystal, and the semilocal search for the defect's structures."]}}